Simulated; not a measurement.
{"formula": "Cu2MnO5", "space_group": "P-1", "property": "refractive index and optical absorption", "method": {"name": "r²SCAN+U by independent particles, moved to HSE06's gap, without excitons, local fields, phonons or spin–orbit coupling", "program": "dft", "known_error": "We have no test on magnets, and in our tests on 54 other crystals with direct gaps over 1.2 eV, it missed the refractive index measured below the gap by 3% on average."}, "notes": ["HSE06 can hold up moments and open a false gap in a compound that is really a metal, as many with one d electron or a mixed valence are.", "The onsets share the error of HSE06's gap. In our tests on 44 magnetic insulators of 3d metals, HSE06 missed the measured gap, mostly an edge of absorption, by 0.7 eV on average, and was usually too wide.", "The remaining notes are on the crystal's structure and ground state.", "r²SCAN binds monovalent Cu in oxides too weakly against divalent Cu and the metal, by about 0.1 eV for each Cu atom in our test against measurement. So it makes Cu₂O unstable against CuO and Cu, though the real one is stable.", "r²SCAN+U can choose the wrong magnetic order, or give one to a crystal that really has none."], "caution": "Some of these results are doubtful; see the notes after them.", "values": {"refractive_index_at_long_wavelengths": 3.33, "electronic_permittivity": 11.1, "refractive_index_at_589_nm": 2.65, "refractive_index_at_589_nm_by_polarisation": {"at 36° from a": 1.84, "at 39° from c": 2.75, "at 40° from b": 3.39}, "birefringence_at_long_wavelengths": 0.635, "birefringence_at_589_nm": 1.55, "abbe_number": null, "onset_of_direct_absorption_at_1_per_μm_eV": 1.35, "onset_above_band_gap_eV": 0.03, "onset_of_direct_absorption_at_10_per_μm_eV": 1.39, "direct_absorption_at_589_nm_per_μm": 40, "efficiency_of_an_ideal_solar_cell_0.5_μm_thick_by_direct_absorption_percent": 32.6}, "structure": {"cell": {"a": 5.464, "b": 5.787, "c": 7.298, "alpha": 106.73, "beta": 98.7, "gamma": 111.32}, "sites": [["Cu", "1a", 0, 0, 0], ["Cu", "1e", 0.5, 0.5, 0], ["Cu", "2i", 0.054, 0.6689, 0.2152], ["Mn", "2i", 0.3801, 0.8069, 0.7009], ["O", "2i", 0.159, 0.3813, 0.0438], ["O", "2i", 0.2522, 0.6929, 0.4582], ["O", "2i", 0.2618, 0.0072, 0.8295], ["O", "2i", 0.2705, 0.0238, 0.2282], ["O", "2i", 0.3156, 0.5371, 0.7785]], "relaxed_in": "r²SCAN+U (U = 1.7 eV on Mn)", "starting_structure": "a calculated one from the Open Quantum Materials Database"}, "ground_state": {"method": "r²SCAN+U", "program": "dft", "energy_above_hull_meV_per_atom": 171, "magnetic_order": "antiferromagnetic"}, "notes_on_the_results": {"notes": ["Every transition is moved up by 0.91 eV, which makes the least direct gap 1.35 eV, as in HSE06. The band gap in HSE06 is 1.32 eV, and without phonons nothing is absorbed between the two.", "The transition across r²SCAN+U's least direct gap is weak: its Kane energy 2|p|²/m is 0.16 eV, as a mean over polarisations. No transition at that point up to 3.0 eV higher has a mean Kane energy of 1 eV. But absorption is strong just above that gap, so the transition across the least direct gap doesn't describe the edge.", "The polarisations' onsets lie close together: their spread, from where one reaches 1 per μm to where all do, is 0.04 eV.", "Up to 8 eV, the mean ε₂, smoothed, has peaks of 20 at 1.6 eV, 7.3 at 3.4 eV and 6.3 at 4.8 eV.", "Light of 589 nm lies above the direct gap, so the index there is the real part of a complex one, which we haven't tested and which can change fast with the wavelength. The mean index doesn't rise from 656 nm to 486, where it is 2.82 and 2.25, so it has no Abbe number.", "Sunlight (AM1.5G) offers 35.5 mA/cm² above the band gap of 1.32 eV, of which a film 500 nm thick on a mirror, with no reflection at its front, absorbs 34.7. With only the radiative loss of a perfect absorber with that gap, a film's efficiency would be 32.6%. That is as uncertain as the absorption near the edge.", "The shift exceeds the gap that it corrects, so the strength of the absorption near the edge is uncertain. Where that absorption is strong, the index is uncertain too, even at long wavelengths. In a magnet one shift for all transitions is crude, and those within an ion's own shell, which colour many such crystals, are missing.", "The remaining notes are on the crystal's structure and ground state.", "The crystal's relaxation began in space group C2/m with 16 atoms in the primitive cell, and didn't keep that symmetry.", "The crystal has moments on Cu, which has no U, and in our tests on such compounds the gap in r²SCAN+U was typically a third of HSE06's."]}, "run_times": {"this_property": ["HSE06 single point with band energies (32 atoms, 24 k-points, bands at 5 k-points, spin-polarised): 92 s on 32 vCPUs (AMD EPYC).", "r²SCAN+U single point with independent-particle optics, 2 runs (32 atoms, 112 k-points, spin-polarised): 3.6 min (1 k-point for the optics, 57 empty bands) and 71 min (109 empty bands) on 16 vCPUs (AMD EPYC).", "Together these used 21 vCPU-hours."]}}